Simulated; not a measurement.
{"formula": "TiTaGaC", "space_group": "P6_3mc", "property": "plasma frequency and Fermi velocity", "method": {"name": "r²SCAN", "program": "The DFT code and BoltzTraP2 26.3.1", "known_error": "In our tests on 28 metals, its plasma frequencies missed the measured ones by 13% in the median and were mostly too high, most of all in the magnets Fe and FeSn, at 1.7 and 2.6 times the measured."}, "notes": ["BoltzTraP2 interpolated the bands from 2560 irreducible k-points. The sums over the Fermi surface are at 300 K, without spin–orbit coupling. The plasma frequency is Drude's, unscreened. All electrons are taken to have one mean free path λ, which isn't calculated. Correlations that make electrons heavier are left out."], "structure": {"cell": {"a": 3.077, "c": 13.481}, "sites": [["Ti", "2b", "1/3", "2/3", 0], ["Ta", "2b", "1/3", "2/3", 0.3222], ["Ga", "2b", "1/3", "2/3", 0.6591], ["C", "2a", 0, 0, 0.4156]], "relaxed_in": "r²SCAN", "starting_structure": "a calculated one from the Open Quantum Materials Database"}, "values": {"plasma_frequency_eV": 3.71, "rms_fermi_velocity_1e5_m_per_s": 5.17, "resistivity_times_mean_free_path_1e-16_ohm_m2": 19.7, "lowest_plasma_frequency_eV": 3.63, "highest_plasma_frequency_eV": 3.86, "resistivity_times_mean_free_path_along_best_axis_1e-16_ohm_m2": 16.8, "resistivity_times_mean_free_path_along_worst_axis_1e-16_ohm_m2": 21.6}, "ground_state": {"method": "r²SCAN", "program": "dft", "energy_above_hull_meV_per_atom": 0, "magnetic_order": "none"}, "notes_on_the_results": {"notes": ["The plasma frequency is 3.63 eV in the ab plane and 3.86 along c, with a root mean square of 3.71. On their own k-mesh, these sums have 0.27 states per eV and atom at the Fermi level.", "The resistivity times λ is 21.6 × 10⁻¹⁶ Ω m² in the ab plane and 16.8 along c, with a harmonic mean of 19.7."]}, "run_times": {"this_property": ["r²SCAN single point with band energies, 2 runs (8 atoms, 507 k-points): 17 s (bands at 81 k-points) and 19 s (bands at 144 k-points) on 4 vCPUs (AMD EPYC).", "r²SCAN single point with band energies, 8 runs (8 atoms, 507 k-points): from 10 s (bands at 320 k-points) to 21 s (bands at 1,280 k-points) on 16 vCPUs (AMD EPYC), summing to 1.9 min.", "BoltzTraP2, band interpolation and Boltzmann transport, 5 runs (8 atoms, 6 bands): from 6 s (144 irreducible k-points) to 87 s (2,560 irreducible k-points) on 4 vCPUs (AMD EPYC), summing to 2.0 min.", "Together these used 41 vCPU-minutes."]}}